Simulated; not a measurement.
{"formula": "V2Cr4C3P3", "space_group": "C2/c", "property": "Bader charges", "method": {"name": "r²SCAN, with Bader's analysis of the density", "program": "our DFT code", "known_error": "In our tests on over 100 crystals, our DFT code's and VASP's mean charges of an element differed by 0.01 e in the median, and by about 0.3 e at most, in perchlorates, where our DFT code's match a calculation with all the electrons."}, "notes": ["A Bader charge is not an oxidation state: in a salt it's usually smaller, and in an alloy it also counts how the atoms share the space.", "Our own script averages the atoms' charges, and gives any maximum of the density on a bond between two like atoms of a non-metal or metalloid to those atoms.", "Electrons between the atoms, as in an electride, count as an atom's unless the density has a maximum there.", "The remaining notes are on the crystal's structure and ground state.", "r²SCAN puts the magnetic metals Cr, Fe and Co too low in energy beside many of their compounds, so one that has been made can seem unstable, most of all where that element is among its competing phases.", "r²SCAN can give a metal moments that are too large, or that the real one lacks, and can choose the wrong order."], "caution": "The crystal's structure or ground state is in some doubt; see the notes after the results.", "structure": {"cell": {"a": 9.142, "b": 5.285, "c": 11.273, "beta": 105.73}, "sites": [["V", "8f", 0.0508, 0.085, 0.8994], ["Cr", "8f", 0.1162, 0.4177, 0.0955], ["Cr", "8f", 0.2184, 0.4134, 0.4036], ["C", "4c", 0.25, 0.25, 0], ["C", "8f", 0.0821, 0.2468, 0.4997], ["P", "4e", 0, 0.5715, 0.25], ["P", "8f", 0.1717, 0.0873, 0.2501]], "relaxed_in": "r²SCAN", "starting_structure": "a calculated one from the Open Quantum Materials Database"}, "values": {"mean_charges_e": {"V": 1.43, "Cr": 1.18, "C": -1.58, "P": -0.94}, "mean_basin_volumes_Å3": {"V": 8.3, "Cr": 8.4, "C": 10.5, "P": 16.4}}, "ground_state": {"method": "r²SCAN", "program": "our DFT code", "energy_above_hull_meV_per_atom": 105, "magnetic_order": "antiferromagnetic"}, "notes_on_the_results": {"notes": ["The remaining notes are on the crystal's structure and ground state.", "In its magnetic order, a distortion shifts atoms by up to 0.02 Å, which is averaged out in the structure that is given."]}, "run_times": {"this_property": ["Our DFT code, r²SCAN single point with Bader charges (48 atoms, 192 k-points, spin-polarised): 8.7 min on 16 vCPUs (Intel Xeon)."]}}